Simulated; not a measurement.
{"formula": "TaPd2Au", "space_group": "Pmmm", "property": "plasma frequency and Fermi velocity", "method": {"name": "r²SCAN", "program": "Our DFT code and BoltzTraP2 26.3.1", "known_error": "In our tests on 28 metals, its plasma frequencies missed the measured ones by 13% in the median and were mostly too high, most of all in the magnets Fe and FeSn, at 1.7 and 2.6 times the measured."}, "notes": ["BoltzTraP2 interpolated the bands from 507 irreducible k-points. The sums over the Fermi surface are at 300 K, without spin–orbit coupling. The plasma frequency is Drude's, unscreened. All electrons are taken to have one mean free path λ, which isn't calculated. Correlations that make electrons heavier are left out."], "values": {"plasma_frequency_eV": 5.51, "rms_fermi_velocity_1e5_m_per_s": 5.95, "resistivity_times_mean_free_path_1e-16_ohm_m2": 10.2, "lowest_plasma_frequency_eV": 5.03, "highest_plasma_frequency_eV": 6.14, "resistivity_times_mean_free_path_along_best_axis_1e-16_ohm_m2": 8.12, "resistivity_times_mean_free_path_along_worst_axis_1e-16_ohm_m2": 11.7}, "structure": {"cell": {"a": 2.883, "b": 3.892, "c": 5.706}, "sites": [["Ta", "1a", 0, 0, 0], ["Pd", "2t", 0.5, 0.5, 0.2421], ["Au", "1c", 0, 0, 0.5]], "relaxed_in": "r²SCAN", "starting_structure": "a calculated one from the Alexandria database"}, "ground_state": {"method": "r²SCAN", "program": "our DFT code", "energy_above_hull_meV_per_atom": 78, "magnetic_order": "none"}, "repeats": [{"of": "a sum over the Fermi surface", "report": ["Fermi surface at 300 K, on the structure that our DFT code relaxed, by BoltzTraP2 on VASP's bands in r²SCAN without spin–orbit coupling.", "The plasma frequency is 6.13 eV along a, 5.28 along c and 5.03 along b, with a root mean square of 5.50. The root-mean-square velocity is 5.94 × 10⁵ m/s. On its own k-mesh and at 300 K, this sum has 0.53 states per eV and atom at the Fermi level.", "With one mean free path for all electrons, the resistivity times that path is 8.11 × 10⁻¹⁶ Ω m² along a, 11.6 along c and 11.7 along b, with a harmonic mean of 10.2.", "Each run chooses its own uniform k-mesh, which here has 3,072 points, so part of any difference from another run may be the mesh's."], "run_times": {"this_calculation": ["BoltzTraP2, band interpolation and Boltzmann transport, 2 runs (4 atoms, 6 bands): 8 s (507 irreducible k-points) and 12 s (200 irreducible k-points) on 4 vCPUs (AMD EPYC)."]}}], "notes_on_the_results": {"notes": ["The plasma frequency is 6.14 eV along a, 5.29 along c and 5.03 along b, with a root mean square of 5.51. On their own k-mesh, these sums have 0.52 states per eV and atom at the Fermi level.", "The resistivity times λ is 8.12 × 10⁻¹⁶ Ω m² along a, 11.7 along c and 11.7 along b, with a harmonic mean of 10.2."]}, "run_times": {"this_property": ["Our DFT code, r²SCAN single point with band energies, 3 runs (4 atoms, 700 k-points): from 10 s (bands at 200 k-points) to 13 s (bands at 507 k-points) on 4 vCPUs (AMD EPYC), summing to 34 s.", "BoltzTraP2, band interpolation and Boltzmann transport, 2 runs (4 atoms, 6 bands): 10 s (200 irreducible k-points) and 10 s (507 irreducible k-points) on 4 vCPUs.", "Together these used 3.6 vCPU-minutes."]}}